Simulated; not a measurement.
{"formula": "SiO2", "space_group": "Cmc2_1", "property": "second-order optical susceptibility", "method": {"name": "r²SCAN perturbation theory to third order, for the electrons at low frequency with the ions held", "program": "The DFT code, with our own scripts for the figures over directions", "known_error": "In our tests on 17 crystals with gaps over 1.5 eV in r²SCAN, a main entry was typically 15% from the one measured with infrared light and at worst 3 times it, in NaNO₂, and small entries were far rougher."}, "notes": ["The response has local fields but no excitons, and keeps r²SCAN's own gap, which is about 6.5 eV on its k-mesh, though a mesh can miss the band edges.", "d is half of χ⁽²⁾, in Voigt's notation with x, y and z along a, b and c. Symmetry, and Kleinman's at low frequency, gives the entries that aren't listed, and all change sign in the inverted crystal.", "A powder's d is Kurtz and Perry's root mean square over orientations, which ignores phase matching. The largest d is a size, without its sign.", "Miller's ratio is the powder's d over the cube of the mean linear susceptibility.", "A direction in square brackets is a lattice vector's.", "The remaining notes are on the crystal's structure and ground state.", "The gap in r²SCAN is typically 20 to 30% too narrow, by our tests."], "caution": "The crystal's structure or ground state is in some doubt; see the notes after the results.", "structure": {"cell": {"a": 14.031, "b": 17.374, "c": 5.054}, "sites": [["Si", "4a", 0, 0.1218, 0], ["Si", "4a", 0, 0.2262, 0.5], ["Si", "8b", 0.2043, 0.0487, 0.0664], ["Si", "8b", 0.2061, 0.2887, 0.5673], ["O", "4a", 0, 0.1535, 0.6996], ["O", "4a", 0, 0.1945, 0.1996], ["O", "8b", 0.0925, 0.279, 0.5477], ["O", "8b", 0.0924, 0.0692, 0.0478], ["O", "8b", 0.2288, 0.0193, 0.3607], ["O", "8b", 0.2322, 0.3767, 0.4992], ["O", "8b", 0.2414, 0.2688, 0.8633]], "relaxed_in": "r²SCAN", "starting_structure": "a calculated one from the Materials Project"}, "values": {"powder_d_pm_per_V": 0.08, "largest_d_with_pump_and_harmonic_polarised_alike_pm_per_V": 0.12, "light_polarised_for_that_d": "along [012]", "d_pm_per_V": {"d32": -0.12, "d33": 0.11, "d31": 0.02}, "refractive_indices_for_light_polarised": {"along a": 1.399, "along b": 1.402, "along c": 1.414}, "miller_ratio_pm_per_V": 0.089}, "measured": ["Measured on SiO2 (phase not stated): refractive index 1.55 (single crystal, at 488 nm, in the basal plane).", "Measured on SiO2 (quartz, P3121): refractive index 1.553 (at 589 nm, along c, rose quartz).", "Measured on SiO2 (quartz, P3121): refractive index 1.553 (single crystal, at 450 nm, in the basal plane).", "Measured on SiO2 (quartz, P3121): refractive index 1.5533 (single crystal, at 589.3 nm, along c, 298 K, relative to air).", "Measured on SiO2 (α-cristobalite): refractive index 1.484 (at 589 nm, along c, pure synthetic)."], "ground_state": {"method": "r²SCAN", "program": "dft", "energy_above_hull_meV_per_atom": 13, "magnetic_order": "none"}, "notes_on_the_results": {"notes": ["The remaining notes are on the crystal's structure and ground state.", "The crystal lies 13 meV per atom above another structure of this formula, a measured one (COD 9005017) in space group P3_221."]}, "run_times": {"this_property": ["r²SCAN DFPT Raman tensors and χ⁽²⁾ with their ground state (36 atoms, 12 k-points, 20-point k-mesh for the density and further k-points of its own for the field's response): 64 s on 16 vCPUs (AMD EPYC)."]}}